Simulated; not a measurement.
{"formula": "Cs2Pd3Se4", "space_group": "Fmmm", "property": "band gap under pressure", "method": {"name": "r²SCAN+rVV10, from cells of slightly less and more volume with the shape and atoms relaxed, at 0 K", "program": "dft", "known_error": "In our tests of r²SCAN on nine mostly stiff crystals without moments, the gap's dE/d ln V was on average 1.0 eV from the measured one and its dE/dP 7 meV per GPa, though a soft crystal's error per GPa can be many times that."}, "notes": ["The remaining notes are on the crystal's structure and ground state.", "The gap in r²SCAN+rVV10 is typically 20 to 30% too narrow, by our tests."], "caution": "Some of these results are doubtful; see the notes after them.", "values": {"gap_slope_with_pressure_meV_per_GPa": null, "gap_slope_with_log_volume_eV": null, "least_direct_gap_slope_with_log_volume_eV": 1.72, "hydrostatic_bulk_modulus_GPa": 22.5}, "structure": {"cell": {"a": 6.489, "b": 11.108, "c": 14.085}, "sites": [["Cs", "8i", 0, 0, 0.346], ["Pd", "4a", 0, 0, 0], ["Pd", "8e", 0.25, 0.25, 0], ["Se", "16m", 0, 0.1677, 0.1152]], "relaxed_in": "r²SCAN+rVV10", "starting_structure": "a calculated one from the Materials Project"}, "ground_state": {"method": "r²SCAN+rVV10", "program": "dft", "energy_above_hull_meV_per_atom": 0, "band_gap_eV": 1.2, "magnetic_order": "none"}, "notes_on_the_results": {"notes": ["With 2% less and more volume (steps of 0.02 in ln V), and the shape and atoms relaxed, the pressure changes by +0.48 and −0.42 GPa, which is a bulk modulus of 22.5 GPa. Each 1% of volume changes a by 0.19%, b by 0.10% and c by 0.71%.", "The r²SCAN+rVV10 gap changes by −20 meV when squeezed and by +6 meV when stretched. Those make no single slope. The squeezed side alone gives a dE/d ln V of 0.98 eV and the stretched side 0.31, and neither counts as a result.", "The least direct gap changes by −36 meV when squeezed and by +33 meV when stretched, so its dE/d ln V is 1.72 eV and its dE/dP is −76.2 meV per GPa.", "The remaining notes are on the crystal's structure and ground state.", "An estimate puts this formula's other structure higher. It rests on a stored DFT result in the DFT code's r²SCAN, shifted by a fit to the scale of the DFT code's r²SCAN+rVV10. Only the shift depends on a structure that a learned potential relaxed."]}, "run_times": {"this_property": ["r²SCAN+rVV10 relaxation in a fixed cell, 6 runs (9 atoms, 189 k-points): from 9 s (1 step) to 17 s (3 steps) on 16 vCPUs (AMD EPYC), summing to 79 s.", "r²SCAN+rVV10 single point with band energies, 3 runs (9 atoms): from 17 s to 18 s (both of those: 32 k-points, bands at 48 k-points) on 4 vCPUs (AMD EPYC), summing to 53 s.", "Together these used 25 vCPU-minutes."]}}